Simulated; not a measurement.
{"formula": "Te2Se", "space_group": "P6_3mc", "property": "point defect", "of": {"defect": "interstitial H"}, "method": {"name": "HSE06 supercell at one k-point, with the atoms held where r²SCAN+rVV10 left them after a search in PBEsol, and corrected for its size", "program": "VASP 6.6.1, with our DFT code for the band gap and the permittivities, and pydefect 0.10.1 for the correction", "known_error": "Hydrogen's levels were 0.09 eV from measured ones on average in eight semiconductors."}, "notes": ["Charges from +1 to −1 were calculated, in a supercell of 48 atoms whose images lie 10.8 Å apart. There, at one mean-value k-point, away from Γ, VASP relaxed 13 defect structures with PBEsol, and then, with r²SCAN+rVV10, the best at each charge that the defect held. A relaxation stops, often at its first step in the second functional, once it is predicted to gain under 4 meV more in the first or 8 meV in the second, and that gain is counted. One that runs out of steps may have up to 50 meV left. The size correction (after Kumagai and Oba) uses a static permittivity of 18 to 194 by axis.", "Only its likeliest places were calculated, so a lower one may have been missed. Only the nearest neighbours are listed, so longer bonds may be left out.", "A shallow level's depth isn't the hybrid's own, since the model takes its mass and permittivity from the study in r²SCAN.", "The remaining notes are on the crystal's structure and ground state.", "Without spin–orbit coupling, a narrow gap in r²SCAN+rVV10 of a compound of Sb, Te, Hg or Tl can be too wide as well as too narrow.", "With spin–orbit coupling a gap in r²SCAN+rVV10 is usually too narrow, so it needn't be nearer the real one than the gap without."], "values": {"host_band_gap_eV": 0.8, "stable_charges": [1, 0], "transition_levels": [{"charges": "+1/0", "above_valence_band_eV": 0.8, "below_conduction_band_eV": 0.0, "kind": "shallow donor"}]}, "structure": {"cell": {"a": 4.07, "c": 12.738}, "sites": [["Te", "2a", 0, 0, 0], ["Te", "2b", "1/3", "2/3", 0.1472], ["Se", "2b", "1/3", "2/3", 0.7738]], "relaxed_in": "r²SCAN+rVV10", "starting_structure": "a calculated one from the Open Quantum Materials Database"}, "ground_state": {"method": "r²SCAN+rVV10", "program": "our DFT code", "energy_above_hull_meV_per_atom": 56, "magnetic_order": "none"}, "notes_on_the_results": {"notes": ["VASP then ran HSE06 on three of the defect's structures and on the perfect cell, with the atoms held. Those are the states that were stable in r²SCAN or might become so, and the hybrid hasn't tested any other charge. The valence-band top is the perfect cell's highest level, moved by r²SCAN's step from its k-point to the true top, and the gap of 0.8 eV is HSE06's by our DFT code. These values leave out spin–orbit coupling, which narrows the ground state's gap by 0.31 eV.", "As the Fermi level rises through the gap, the defect's charge goes from +1 to 0. (+1/0) is shallow: no deeper state of its electron was found, and a hydrogen-like model with a calculated band mass of 0.17 free-electron masses binds it by under 0.01 eV. No negative state was found to be stable in the gap (though the crossing (+1/−1) lies only 0.09 eV inside the conduction band).", "Counting from the valence-band top, the study from r²SCAN+rVV10's energies, in the same gap, has (+1/−1) at 0.78 eV.", "At a charge of +1, it has 1 Se at 1.55 Å.", "The remaining notes are on the crystal's structure and ground state.", "The crystal's relaxation began in space group Cmc2_1 with 6 atoms in the primitive cell, and ended within 0.03 Å of the higher symmetry of space group P6_3mc.", "The crystal lies 56 meV per atom above another structure of this formula, one from our own calculations in space group C2, whose strongest bonds, judged by their lengths, form chains."]}, "run_times": {"this_property": ["Our DFT code, r²SCAN single point, 2 runs (6 atoms): 11 s (48 k-points) and 18 s (243 k-points) on 4 vCPUs (AMD EPYC).", "Our DFT code, r²SCAN single point with band energies, 4 runs (6 atoms, 128 k-points): from 14 s (bands at 10 k-points) to 35 s (bands at 147 k-points) on 4 vCPUs (AMD EPYC), summing to 93 s.", "Our DFT code, HSE06 single point with band energies (6 atoms, 96 k-points, bands at 9 k-points): 2.6 min on 16 vCPUs (AMD EPYC).", "Our DFT code, r²SCAN single point with band energies (6 atoms, 96 k-points, bands at 4 k-points): 12 s on 4 vCPUs (AMD EPYC).", "Our DFT code, r²SCAN DFPT Γ-point phonons, permittivity and Born charges with their ground state (6 atoms, 243 k-points, 784-point k-mesh for the density and further k-points of its own for the field's response): 1.7 min on 16 vCPUs (AMD EPYC).", "pydefect, finite-size charge corrections, 15 runs: 2 to 3 s each on 4 vCPUs (AMD EPYC), summing to 43 s.", "Its runs, timed or not, include those on the perfect crystal, and the semilocal search for the defect's structures."]}}